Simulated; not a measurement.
{"formula": "Ca6Zn16N", "space_group": "Im-3m", "property": "barrier to an atom's migration", "of": {"atom": "Zn", "mechanism": "interstitial", "path": "the easiest"}, "method": {"name": "r²SCAN in a supercell, on paths from nudged elastic bands in the learned potential PET-MAD", "program": "The DFT code, with UPET 0.3.1 and ASE 3.30 for the paths", "known_error": "For self-interstitials in our tests, plain r²SCAN was within 0.06 eV of the measured barrier in four pure metals, and 0.8 eV above it in platinum."}, "notes": ["The barrier is the least energy, above the lowest form of one isolated interstitial, at which the hops that were found join into an endless path. The energy to make the interstitial, its binding to other defects, and zero-point motion are left out.", "The supercell has 46 atoms and repeats every 9.4 Å, with the crystal's lattice held. The interstitial is neutral, since the crystal is a metal.", "The potential's own figures, the hops' lengths and the size corrections come from structures that the learned potential PET-MAD relaxed and DFT didn't. The potential was trained on r²SCAN.", "Each energy has its own size correction, for the strain between the defect and its periodic copies, which the potential finds in a cell of 184 atoms.", "An element's sites are numbered in the order in which the structure lists them.", "The search follows a limited number of forms and hops, and can miss a lower path.", "Fixed settings of the search for hops, unless a run says otherwise: BFGS relaxes the defect's forms to 0.015 eV/Å or for 150 steps, whichever comes first. Each hop is first relaxed halfway along, in up to 5 of the roomiest ways past the atoms in between. Only hops that may bear on a barrier, and a few more, get a band, by one of those ways. Another way gets one only if its middle lies below that band's top, so a lower way can be missed. A band starts with 5 to 9 images between its ends, and has springs of 1 eV/Å² and the improved tangent. FIRE moves it to 0.3 eV/Å or for 25 steps, and then, with its top image climbing and looser limits for the others, to 0.04 eV/Å or for 80 steps. A band that passes a resting place is split there. A top image that hasn't settled is then moved on its own, by BFGS. A hop is given up if its ends relax to other places, if over 0.12 eV/Å is left on its top image, or if an atom jumps over 2.2 Å between images. In a larger cell BFGS relaxes each form and saddle to 0.01 eV/Å or for 110 steps, with a saddle kept from moving along its unstable mode, or along its band if none is found. It counts as lost there if its fastest atom's distance to one of its 4 nearest neighbours changes by over 0.3 Å. Any band still running 120 minutes into the search is stopped, and so is any relaxation at 180 minutes.", "Fixed settings of the denser bands in PET-MAD: up to 12 hops that still have no saddle, and may decide the easiest path or the barrier that was asked for, get such bands from two starts, and keep the lower. Those have 7 to 35 images between their ends, whatever number the run has set, and springs of 5 eV/Å². FIRE moves them whole for up to 250 steps, and only then do their top images climb, by BFGS. They are given up 220 minutes into the search, and in this potential the search's other two limits on time are 180 minutes longer than usual.", "Fixed settings of DFT's correction of a hop: it takes up to 10 quasi-Newton steps, which start from the potential's force constants and move no atom over 0.2 Å. They end once the next is predicted to change the energy by under 0.02 eV, or 0.06 after the last that is allowed, and that change is added. A saddle whose first forces reach 0.15 eV/Å (rms) is also tested by a step off it, if any step is left."], "structure": {"cell": {"a": 9.352}, "sites": [["Ca", "12e", 0.2561, 0, 0], ["Zn", "8c", 0.25, 0.25, 0.25], ["Zn", "24h", 0, 0.3377, 0.3377], ["N", "2a", 0, 0, 0]], "relaxed_in": "r²SCAN", "starting_structure": "a guess, made by putting other elements into another crystal's structure, and relaxing or resizing it with learned potentials"}, "values": {"barrier_eV": 0.05, "path_crosses_the_crystal": "in all three directions", "hops_calculated_in_DFT": [{"between": "form A and form B", "length_Å": 1.18, "saddle_above_the_lowest_form_eV": 0.05}, {"between": "form B and form B", "atoms_move_by_Å": [1.18, 1.18, 0.8], "saddle_above_the_lowest_form_eV": 0.05}], "energy_above_the_lowest_form_eV": {"form A": 0.0, "form B": 0.05}, "size_correction_in_the_barrier_eV": 0.01, "by_the_learned_potential_alone": {"barrier_eV": 0.03, "energies_along_the_limiting_hop_without_size_correction_eV": [0.0, 0.0, 0.01, 0.01, 0.02, 0.02, 0.03]}}, "ground_state": {"method": "r²SCAN", "program": "dft", "energy_above_hull_meV_per_atom": 11, "magnetic_order": "none"}, "notes_on_the_results": {"notes": ["As the potential relaxes it, without DFT, the interstitial can rest in several forms. Form A is at (0.00, 0.25, 0.50), with 4 Zn at 2.38 Å and 4 Ca at 3.19 Å. Form B, which is 0.03 eV higher, is a pair of Zn atoms 2.33 Å apart, in place of one on a site of Zn2.", "In the potential the limiting hop only rises, with no saddle, so its top is the interstitial at its upper end.", "On the potential's interstitial and saddle, r²SCAN found forces of 0.08 eV/Å (rms). Relaxing them in r²SCAN moved atoms by up to 0.08 Å. That took 1 step for the interstitial and 1 step for the saddle.", "In the supercell the potential has 0.03 eV for the saddle that limits its own easiest path, and on the same structures, with no atom moved, a second potential, PET-OMat, has 0.07 eV."]}, "run_times": {"this_property": ["The learned potential PET-MAD, relaxations and nudged elastic bands for an interstitial's hops, then single points of the smaller cell in PET-OMat (47 atoms, at least 2 paths, minima and saddles relaxed again with 185 atoms): 2.1 min on 16 vCPUs (AMD EPYC).", "The learned potential PET-MAD, finite-difference Hessian to precondition DFT's steps, 4 runs (47 atoms): 31 to 44 s each on 4 vCPUs (AMD EPYC), summing to 2.6 min.", "r²SCAN single point, 8 runs (47 atoms, 5×5×5 k-mesh): 40 s to 1.7 min each on 16 vCPUs, summing to 9.5 min.", "Together these used 3.3 vCPU-hours."]}}